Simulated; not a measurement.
{"formula": "LaAlO3", "space_group": "R-3c", "property": "relaxed structure and ground state", "method": {"name": "SCAN", "program": "VASP 6.6.1", "in_general": "The crystal is relaxed with density functional theory in VASP, a plane-wave PAW code, using SCAN, a meta-GGA functional, with spin. DFT starts from a learned potential's guess (PET-MAD or PET-OMat) where that lies near the starting structure, and from the starting structure too where the guess goes far. A few collinear magnetic orders are tried wherever a moment survives, and the relaxation keeps the starting symmetry unless such an order lowers it. All this is at 0 K, for perfectly ordered crystals, without zero-point energy, spin–orbit coupling, a Hubbard U or long-range dispersion forces. VASP gives the energies, forces and stresses, and our own optimiser moves the atoms and the cell, with the stress corrected for the finite cutoff."}, "values": {"volume_Å3_per_atom": 10.87, "density_g_per_cm3": 6.53, "formation_energy_eV_per_atom": -3.668, "band_gap_eV": 4.38, "least_direct_gap_eV": 4.44, "magnetic_order": "none"}, "structure": {"cell": {"a": 5.362, "c": 13.101}, "sites": [["La", "6a", 0, 0, 0.25], ["Al", "6b", 0, 0, 0], ["O", "18e", 0.4709, 0, 0.25]], "relaxed_in": "SCAN", "starting_structure": "a measured one from the Crystallography Open Database", "before_relaxation": {"space_group": "R-3c", "cell": {"a": 5.36, "c": 13.086}, "sites": [["La", "6a", 0, 0, 0.25], ["Al", "6b", 0, 0, 0], ["O", "18e", 0.4719, 0, 0.25]]}}, "measured": ["Measured at an unlisted temperature: a = 5.360 Å and c = 13.086 Å (Journal of Physics: Condensed Matter 12, 349, 2000; COD 1521190). The relaxed volume is 0.2% larger. In the measured cell, the relaxed fractional coordinates put every atom within 0.01 Å of its measured place."], "notes_on_the_results": {"notes": ["Relaxed LaAlO₃: space group R-3c, 10 atoms in the primitive cell, 10.87 Å³ per atom, 6.53 g/cm³", "Neighbours: La has 12 O (3 at 2.53, 6 at 2.68 and 3 at 2.84 Å) [LaO₁₂ cuboctahedron]. Al has 6 O at 1.90 Å [AlO₆ octahedron]. O has 2 Al at 1.90 Å (171° apart) and 4 La (1 at 2.53, 2 at 2.68 and 1 at 2.84 Å). The shortest La–Al distance is 3.28 Å, La–La 3.79 Å and Al–Al 3.79 Å.", "Formation energy: −3.668 eV per atom, from double hcp La (space group P6_3/mmc), fcc Al (space group Fm-3m) and O₂ molecules.", "Magnetism: no moments survive from a start with parallel spins.", "Band gap (SCAN): 4.38 eV, indirect, from the zone-boundary point k = (0, 0.5, 1) to Γ. The least direct gap is 4.44 eV, at Γ. Here k is in the reciprocal axes of the conventional cell."]}, "run_times": {"this_calculation": ["VASP, SCAN single point, 2 runs (10 atoms): 1.9 min (50 k-points, spin-polarised, light settings) and 2.7 min (6×6×6 k-mesh) on 4 vCPUs (AMD EPYC).", "The learned potential PET-OMat, finite-difference Hessian to precondition DFT's relaxation (10 atoms): 11 s on 4 vCPUs (AMD EPYC).", "VASP, SCAN relaxation (10 atoms, 50 k-points, 5 steps): 10 min on 4 vCPUs (AMD EPYC).", "VASP, SCAN single point with band energies (10 atoms, 108 k-points, bands at 73 k-points): 5.6 min on 4 vCPUs (AMD EPYC).", "Together these used 81 vCPU-minutes."]}}